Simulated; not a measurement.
{"formula": "VP2O7", "space_group": "Fdd2", "property": "surface energy and band edges", "of": {"face": "(1 1 0)", "terminations": ["half a plane of V2O2, with 2 O at 1.02 Å beneath it as cut", "half a plane of V2O2, with 2 O at 1.02 Å beneath it as cut"]}, "method": {"name": "r²SCAN+U (U = 1 eV on V) on a slab, with HSE06 for the band edges that are marked so", "program": "dft"}, "notes": ["The cut leaves half of one plane on each side, and a face that ends in a whole plane can have very different values.", "The cut breaks 8.6 V–O (1.98 to 1.99 Å) bonds per nm², for the two new faces together.", "The slab's two sides end in the same planes, but their atoms may lie differently, so its energy and stress are their means, and any pair of numbers has one for each.", "The slab is bare and stoichiometric. A learned potential (PET-OMat) chose its cut and starting positions, from which r²SCAN+U relaxed it, with its middle held.", "The remaining notes are on the crystal's structure and ground state.", "r²SCAN+U can choose the wrong magnetic order, or give one to a crystal that really has none.", "A U can give moments to a compound with one d electron that really has none, as it does the metal SrVO₃, and VO₂, whose ions really pair."], "caution": "Some of these results are doubtful; see the notes after them.", "structure": {"cell": {"a": 15.522, "b": 15.589, "c": 4.246}, "sites": [["V", "8a", 0, 0, 0], ["P", "16b", 0.0448, 0.2055, 0.2258], ["O", "8a", 0, 0, 0.6271], ["O", "16b", 0.029, 0.1222, 0.07], ["O", "16b", 0.0292, 0.2816, 0.9807], ["O", "16b", 0.1201, 0.4721, 0.6254]], "relaxed_in": "r²SCAN+U (U = 1 eV on V)", "starting_structure": "a calculated one from the Open Quantum Materials Database", "slab": {"atoms": 120, "thickness_A": 16.5, "surface_cell": {"a": 8.49, "b": 11.0, "gamma": 90.0}}}, "values": {"mean_surface_energy_J_per_m2": null, "ionisation_energy_eV": null, "electron_affinity_eV": null}, "ground_state": {"method": "r²SCAN+U", "program": "dft", "energy_above_hull_meV_per_atom": 28, "magnetic_order": "antiferromagnetic"}, "notes_on_the_results": {"notes": ["The slab, or the cell that it's set against, may not have kept the crystal's state of spins and orbitals, since the slab has under a quarter of that cell's gap. So its figures are unreliable, and none is given as a value.", "In the slab's middle, the orbitals that have a U started from the crystal's own filling. Near its faces they went on from a thinner slab's, which had started from that too. The free atoms were slightly shaken. Some or all of the outer V ions ended in another filling than the crystal's. The outer ions' other fillings weren't searched, and one may lie lower.", "The remaining notes are on the crystal's structure and ground state.", "The crystal lies 28 meV per atom above another structure of this formula, one from Alexandria in space group P-1."], "on_the_method": {"known_error": "None applies, since it gives no value."}}, "run_times": {"this_property": ["The learned potential PET-OMat, first guess at the structure, which DFT may not use (20 atoms): 12 s on 4 vCPUs (AMD EPYC).", "The learned potential PET-OMat, screening and relaxations of candidate slabs, 4 runs: from 1.9 min (at most 96 atoms, 1 face) to 18 min (at most 200 atoms, 5 faces) on 16 vCPUs (AMD EPYC), summing to 35 min.", "r²SCAN+U relaxation in a fixed cell, 10 runs (spin-polarised): from 27 s (20 atoms, 60 k-points, 6 steps) to 8.1 min (120 atoms, 9 k-points, cell with vacuum, 7 steps) on 16 vCPUs (AMD EPYC), summing to 24 min.", "r²SCAN+U single point, 16 runs (spin-polarised): from 13 s (20 atoms, 60 k-points) to 25 min (120 atoms, 35 k-points, cell with vacuum) on 16 vCPUs (AMD EPYC), summing to 51 min.", "r²SCAN+U single point with band energies, 3 runs (spin-polarised, cell with vacuum): from 2.1 min (60 atoms, 15 k-points, bands at 35 k-points) to 6.5 min (120 atoms, 12 k-points, bands at 17 k-points) on 16 vCPUs (AMD EPYC), summing to 11 min.", "r²SCAN+U single point with band energies (20 atoms, 24 k-points, bands at 1 k-point, spin-polarised): 20 s on 4 vCPUs (AMD EPYC).", "HSE06 single point with band energies (20 atoms, 24 k-points, bands at 1 k-point, spin-polarised): 56 s on 16 vCPUs (AMD EPYC).", "HSE06 single point, 2 runs (40 atoms, 6 k-points, spin-polarised, cell with vacuum): 12 to 15 min each on 16 vCPUs (AMD EPYC).", "HSE06 single point (80 atoms, 4 k-points, spin-polarised, cell with vacuum): 67 min on 32 vCPUs (AMD EPYC).", "Together these used 76 vCPU-hours.", "These runs were for 3 cuts of its faces together."]}}